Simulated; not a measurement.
{"formula": "FrCaAlF6", "space_group": "Imma", "property": "electric field gradients and quadrupole couplings", "method": {"name": "r²SCAN", "program": "dft", "known_error": "In our tests on 74 crystals, 83 quadrupole couplings of various elements lay typically 10% from the measured ones, and within 25% four times in five, though small ones can be far off."}, "notes": ["The gradients are for atoms at rest. Vzz is the tensor's principal value of largest size. A coupling is the size of eQVzz/h, for the isotope's tabulated quadrupole moment Q (Stone, IAEA, INDC(NDS)-0833, 2021). A site's number counts its element's sites in the structure's order.", "We haven't compared a gradient at Fr with measurement, so the known error doesn't cover it.", "The values leave out spin–orbit coupling.", "The remaining notes are on the crystal's structure and ground state.", "Nearly all the compounds of Fr from which the hull is built are copies of like elements' compounds, so a missing competing phase is likelier than usual.", "The gap of a halide in r²SCAN is typically 25 to 35% too narrow, by our tests."], "caution": "Some of these results are doubtful; see the notes after them.", "values": {"sites": {"Fr": {"Vzz_1e21_V_per_m2": -6.55, "asymmetry": 0.23}, "Ca": {"Vzz_1e21_V_per_m2": -2.22, "asymmetry": 0.99, "isotope": "43Ca", "quadrupole_coupling_size_MHz": 2.19, "highest_NQR_line_MHz": 0.419}, "Al": {"Vzz_1e21_V_per_m2": 1.61, "asymmetry": 0.04, "Vzz_axis": "towards a neighbouring F", "isotope": "27Al", "quadrupole_coupling_size_MHz": 5.71, "highest_NQR_line_MHz": 1.71}, "F1": {"Vzz_1e21_V_per_m2": 11.0, "asymmetry": 0.08}, "F2": {"Vzz_1e21_V_per_m2": 0.49, "asymmetry": 0.27}, "F3": {"Vzz_1e21_V_per_m2": 6.36, "asymmetry": 0.23}}}, "structure": {"cell": {"a": 7.278, "b": 7.85, "c": 10.4}, "sites": [["Fr", "4e", 0, 0.25, 0.6072], ["Ca", "4a", 0, 0, 0], ["Al", "4c", 0.25, 0.25, 0.25], ["F", "4e", 0, 0.25, 0.2677], ["F", "4e", 0, 0.25, 0.902], ["F", "16j", 0.2334, 0.0884, 0.1281]], "relaxed_in": "r²SCAN", "starting_structure": "a guess, made by putting other elements into another crystal's structure, with its cell estimated from like compounds, by learned potentials and a fit to DFT's volumes"}, "ground_state": {"method": "r²SCAN", "program": "dft", "energy_above_hull_meV_per_atom": 0, "magnetic_order": "none"}, "notes_on_the_results": {"notes": ["Among the atoms of Al, Vzz lies along 2 different directions.", "By Löwdin's projections, Al's p orbital along the axis of Vzz holds 0.37 electrons, and the two across it 0.38 each on average. These counts move charge from anions to cations, so they compare only between sites with like neighbours, and to about 0.03 electron. In our tests an imbalance of under 0.2 electron followed the gradient poorly.", "Where the asymmetry is near 1, Vzz's sign and axis say little."]}, "run_times": {"this_property": ["r²SCAN single point with electric field gradients (18 atoms, 5×5×5 k-mesh): 34 s on 4 vCPUs (Intel Xeon).", "r²SCAN single point (18 atoms, 5×5×5 k-mesh): 53 s on 4 vCPUs (Intel Xeon).", "Together these used 5.8 vCPU-minutes."]}}